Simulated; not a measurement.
{"formula": "LaCoNiAs2", "space_group": "P4/nmm", "property": "magnetic ground state among collinear orders", "method": {"name": "r²SCAN", "program": "dft", "known_error": "On metals of V to Ni other than oxides and halides in our tests, it told rightly whether a magnet has a net moment or is an antiferromagnet in 82 of 96, made strong magnets' net moments 14% too large on average, and gave moments to 13 of 22 that have no magnetic order. Its competing phases and elements may have used any of our builds. Put on one zero, their energies agreed within 0.13 meV per atom in nine of ten, but about one magnetic run in fifty ended in another state."}, "notes": ["The moments are spins alone, and a site's is that within a sphere whose radius is about 0.4 of its atom's shortest bond.", "Moments that are too large can reverse the polarisation's sign, as they do in iron.", "r²SCAN puts the magnetic metals Cr, Fe and Co too low in energy beside many of their compounds, so one that has been made can seem unstable, most of all where that element is among its competing phases.", "In our tests r²SCAN made most magnetic metals' net moments too large, a few by over half. A weak moment can be several times too large, and even a large one may not be real."], "caution": "Some of these results are doubtful; see the notes after them.", "structure": {"origin_choice": 2, "cell": {"a": 4.23, "c": 9.474}, "sites": [["La", "2c", 0.25, 0.25, 0.2466], ["Co", "2a", 0.75, 0.25, 0], ["Ni", "2c", 0.25, 0.25, 0.6153], ["As", "2b", 0.75, 0.25, 0.5], ["As", "2c", 0.25, 0.25, 0.8747]], "relaxed_in": "r²SCAN", "starting_structure": "a calculated one from the Open Quantum Materials Database"}, "values": {"magnetic_order": "ferromagnetic", "kind_of_order_is_decided_in_this_method": false, "net_moment_μB_per_formula_unit": 1.0, "magnetisation_T": 0.14, "site_moments_μB": {"La": -0.03, "Co": 1.11}, "spin_polarisation_at_fermi_level_percent": -36, "list_of_orders": [{"order": "spins opposed in none of the Co–Co pairs at 2.99 Å, none at 4.23 Å and all at 9.47 Å", "energy_meV_per_magnetic_atom": -2.5}, {"order": "parallel spins", "energy_meV_per_magnetic_atom": 0}, {"order": "spins opposed in 1/4 of the Co–Co pairs at 2.99 Å, half at 4.23 Å and none at 9.47 Å", "energy_meV_per_magnetic_atom": 17.7}, {"order": "spins opposed in half of the Co–Co pairs at 2.99 Å, all at 4.23 Å and all at 9.47 Å", "energy_meV_per_magnetic_atom": 38}, {"order": "spins opposed in all of the Co–Co pairs at 2.99 Å, none at 4.23 Å and all at 9.47 Å", "energy_meV_per_magnetic_atom": 116}]}, "ground_state": {"method": "r²SCAN", "program": "dft", "energy_above_hull_meV_per_atom": 44}, "notes_on_the_results": {"notes": ["By their coarse meshes of k-points, the list's energies can be several meV off.", "The polarisation is averaged over about 0.1 eV, and is negative since it favours the minority spin.", "The magnetic order is undecided, since the lowest states are too close to rank with confidence. One of them has opposed spins and no net moment, and the values are for another.", "This is the lowest state found from ten collinear starts. The list's distances and energies, per Co, are from rougher runs with fewer k-points, on the structure relaxed from parallel spins. With the full k-points, and relaxed only where that promised a gain, the best other state lies 0.8 meV per Co higher. The list leaves out further states, from +39 up."]}}